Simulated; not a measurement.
{"material": "amorphous Ti₀.₈Si₀.₂O₂ on GaN", "family": "amorphous insulators on GaN and silicon carbide", "design": {"channel": "GaN", "host": "Ti", "guest": "Si", "share": 0.2, "nitrogen": 0}, "what": "one periodic stack of amorphous Ti₀.₈Si₀.₂O₂ and GaN(0001), with two interfaces", "formula": "Ga120Ti28H18N120O79Si7", "method": "Quenched from the melt with the learned potential PET-MAD, and partly relaxed in r²SCAN with the channel's inner planes held. The barriers use this stack's line-up, HSE06 edges for the channel, and dielectric-dependent PBE0 edges for the vibrating glass. The channel is two mirrored halves, whose backs are capped with hydrogen and face each other across a gap.", "check_against_measurements": {"summary": "Barriers for holes were compared with 18 photoemission values from three groups, mostly of simple oxides on GaN. A change of insulator within one group's values was 0.63 eV off, against 1.03 eV for predicting no change, but among the metal oxides alone it was hardly better than predicting no change. Barriers for electrons failed the same check (1.6 eV off, no better than no change), and oxynitrides, the interface's own dipole and the other properties are unchecked.", "properties": {"barrier for holes": {"bar": "missed, with an error in a change of 0.63 eV, where 0.5 was allowed and predicting no change gives 1.03", "least_change_taken_as_resolved": "0.65 eV"}}, "failed": {"barrier for electrons": "an error in a change of 1.63 eV, against a bar of 0.50 and 1.60 for predicting no change"}}, "caveats": ["The hybrid's gaps of these glasses can miss those of real films by about 2 eV either way. Silica's is 9.9 eV against a measured 8.9 (Afanas'ev and Stesmans, 2000), and MgO's barriers on GaN are 2.3 eV for holes and 0.1 for electrons, against a measured 1.2 and 2.8 (Supardan and colleagues, 2019)."], "caution": "Some of these results are doubtful; see the notes after them.", "against_photoemission": "This very pair wasn't compared. In the check's TiO₂ on GaN, the insulator's conduction edge over the channel's valence edge is 0.53 eV above one group's measured value, and the barrier for holes is 0.34 eV above one group's measured value. This design may miss by another amount.", "quench_ps": 13.8, "barriers_ev": {"electrons": 0.765, "holes": 1.333}, "r2scan_gap_at_one_k_point_ev": 2.379, "largest_force_left_ev_angstrom": 0.087, "structure_from_learned_potential": {"lattice_angstrom": [[9.567, 5.524, 0.0], [-9.567, 5.524, 0.0], [0.0, 0.0, 45.067]], "sites_fractional": [["Ga", 0.0032, 0.5067, 0.6243], ["Ga", 0.1638, 0.8374, 0.6212], ["Ga", 0.9962, 0.0002, 0.6228], ["Ga", 0.1665, 0.3328, 0.6237], ["Ga", 0.3325, 0.6653, 0.6225], ["Ga", 0.3303, 0.1666, 0.6221], ["Ga", 0.4973, 0.4982, 0.6218], ["Ga", 0.6631, 0.8299, 0.6205], ["Ga", 0.4951, 0.9991, 0.6217], ["Ga", 0.6613, 0.3314, 0.6224], ["Ga", 0.8311, 0.6666, 0.6206], ["Ga", 0.8293, 0.1635, 0.6226], ["N", 0.1681, 0.6709, 0.6086], ["N", 0.3305, 0.0021, 0.6069], ["N", 0.1623, 0.1653, 0.6087], ["N", 0.3305, 0.4978, 0.6078], ["N", 0.4974, 0.8326, 0.6083], ["N", 0.4959, 0.3323, 0.6075], ["N", 0.6628, 0.6634, 0.6072], ["N", 0.8307, 0.9981, 0.6075], ["N", 0.6642, 0.1657, 0.6086], ["N", 0.8326, 0.498, 0.6094], ["N", 0.996, 0.8347, 0.6071], ["N", 0.9986, 0.3353, 0.6107], ["Ga", 0.167, 0.6673, 0.5652], ["Ga", 0.3329, 0.0005, 0.5645], ["Ga", 0.1661, 0.1664, 0.5653], ["Ga", 0.333, 0.4994, 0.5649], ["Ga", 0.4993, 0.8331, 0.5649], ["Ga", 0.4993, 0.3331, 0.5647], ["Ga", 0.666, 0.6659, 0.5644], ["Ga", 0.8336, 0.9998, 0.5647], ["Ga", 0.6663, 0.1664, 0.5652], ["Ga", 0.8335, 0.4994, 0.5654], ["Ga", 0.9998, 0.8342, 0.5645], ["Ga", 0.0002, 0.3339, 0.566], ["N", 0.0, 0.5, 0.5507], ["N", 0.1667, 0.8333, 0.5507], ["N", 0.0, 0.0, 0.5507], ["N", 0.1667, 0.3333, 0.5507], ["N", 0.3333, 0.6667, 0.5507], ["N", 0.3333, 0.1667, 0.5507], ["N", 0.5, 0.5, 0.5507], ["N", 0.6667, 0.8333, 0.5507], ["N", 0.5, 0.0, 0.5507], ["N", 0.6667, 0.3333, 0.5507], ["N", 0.8333, 0.6667, 0.5507], ["N", 0.8333, 0.1667, 0.5507], ["Ga", 0.0, 0.5, 0.5073], ["Ga", 0.1667, 0.8333, 0.5073], ["Ga", 0.0, 0.0, 0.5073], ["Ga", 0.1667, 0.3333, 0.5073], ["Ga", 0.3333, 0.6667, 0.5073], ["Ga", 0.3333, 0.1667, 0.5073], ["Ga", 0.5, 0.5, 0.5073], ["Ga", 0.6667, 0.8333, 0.5073], ["Ga", 0.5, 0.0, 0.5073], ["Ga", 0.6667, 0.3333, 0.5073], ["Ga", 0.8333, 0.6667, 0.5073], ["Ga", 0.8333, 0.1667, 0.5073], ["N", 0.1667, 0.6667, 0.4931], ["N", 0.3333, 1.0, 0.4931], ["N", 0.1667, 0.1667, 0.4931], ["N", 0.3333, 0.5, 0.4931], ["N", 0.5, 0.8333, 0.4931], ["N", 0.5, 0.3333, 0.4931], ["N", 0.6667, 0.6667, 0.4931], ["N", 0.8333, 1.0, 0.4931], ["N", 0.6667, 0.1667, 0.4931], ["N", 0.8333, 0.5, 0.4931], ["N", 0.0, 0.8333, 0.4931], ["N", 1.0, 0.3333, 0.4931], ["Ga", 0.1667, 0.6667, 0.4497], ["Ga", 0.3333, 1.0, 0.4497], ["Ga", 0.1667, 0.1667, 0.4497], ["Ga", 0.3333, 0.5, 0.4497], ["Ga", 0.5, 0.8333, 0.4497], ["Ga", 0.5, 0.3333, 0.4497], ["Ga", 0.6667, 0.6667, 0.4497], ["Ga", 0.8333, 1.0, 0.4497], ["Ga", 0.6667, 0.1667, 0.4497], ["Ga", 0.8333, 0.5, 0.4497], ["Ga", 0.0, 0.8333, 0.4497], ["Ga", 1.0, 0.3333, 0.4497], ["N", 0.0, 0.5, 0.4355], ["N", 0.1667, 0.8333, 0.4355], ["N", 0.0, 0.0, 0.4355], ["N", 0.1667, 0.3333, 0.4355], ["N", 0.3333, 0.6667, 0.4355], ["N", 0.3333, 0.1667, 0.4355], ["N", 0.5, 0.5, 0.4355], ["N", 0.6667, 0.8333, 0.4355], ["N", 0.5, 0.0, 0.4355], ["N", 0.6667, 0.3333, 0.4355], ["N", 0.8333, 0.6667, 0.4355], ["N", 0.8333, 0.1667, 0.4355], ["Ga", 0.0, 0.5, 0.3921], ["Ga", 0.1667, 0.8333, 0.3921], ["Ga", 0.0, 0.0, 0.3921], ["Ga", 0.1667, 0.3333, 0.3921], ["Ga", 0.3333, 0.6667, 0.3921], ["Ga", 0.3333, 0.1667, 0.3921], ["Ga", 0.5, 0.5, 0.3921], ["Ga", 0.6667, 0.8333, 0.3921], ["Ga", 0.5, 0.0, 0.3921], ["Ga", 0.6667, 0.3333, 0.3921], ["Ga", 0.8333, 0.6667, 0.3921], ["Ga", 0.8333, 0.1667, 0.3921], ["N", 0.1667, 0.6667, 0.3779], ["N", 0.3333, 1.0, 0.3779], ["N", 0.1667, 0.1667, 0.3779], ["N", 0.3333, 0.5, 0.3779], ["N", 0.5, 0.8333, 0.3779], ["N", 0.5, 0.3333, 0.3779], ["N", 0.6667, 0.6667, 0.3779], ["N", 0.8333, 1.0, 0.3779], ["N", 0.6667, 0.1667, 0.3779], ["N", 0.8333, 0.5, 0.3779], ["N", 0.0, 0.8333, 0.3779], ["N", 1.0, 0.3333, 0.3779], ["H", 0.3333, 1.0, 0.3552], ["H", 0.1667, 0.1667, 0.3552], ["H", 0.3333, 0.5, 0.3552], ["H", 0.5, 0.8333, 0.3552], ["H", 0.6667, 0.6667, 0.3552], ["H", 0.6667, 0.1667, 0.3552], ["H", 0.8333, 0.5, 0.3552], ["H", 0.0, 0.8333, 0.3552], ["H", 1.0, 0.3333, 0.3552], ["Ga", 0.997, 0.4982, 0.9992], ["Ga", 0.1658, 0.8308, 0.0014], ["Ga", 0.9949, 0.996, 0.9998], ["Ga", 0.1664, 0.3336, 0.0006], ["Ga", 0.3318, 0.6648, 0.0008], ["Ga", 0.3346, 0.1681, 0.9997], ["Ga", 0.4986, 0.4997, 0.0016], ["Ga", 0.666, 0.8319, 0.9996], ["Ga", 0.4995, 0.9964, 0.999], ["Ga", 0.6645, 0.3347, 0.0005], ["Ga", 0.832, 0.6649, 0.0004], ["Ga", 0.8312, 0.1642, 0.0003], ["N", 0.1645, 0.6633, 0.0146], ["N", 0.3337, 0.9992, 0.0135], ["N", 0.1635, 0.1631, 0.0132], ["N", 0.3328, 0.5001, 0.0155], ["N", 0.4999, 0.8307, 0.0146], ["N", 0.4993, 0.334, 0.0154], ["N", 0.667, 0.667, 0.0145], ["N", 0.8308, 0.9978, 0.0148], ["N", 0.6643, 0.1661, 0.0133], ["N", 0.8327, 0.4995, 0.0148], ["N", 0.9991, 0.8323, 0.0146], ["N", 0.9973, 0.3318, 0.0138], ["Ga", 0.1663, 0.6658, 0.0576], ["Ga", 0.3339, 0.0002, 0.0571], ["Ga", 0.1663, 0.166, 0.057], ["Ga", 0.3335, 0.5003, 0.0581], ["Ga", 0.5003, 0.833, 0.0575], ["Ga", 0.5002, 0.3336, 0.058], ["Ga", 0.667, 0.6671, 0.0576], ["Ga", 0.833, 0.9994, 0.0577], ["Ga", 0.6663, 0.1665, 0.0571], ["Ga", 0.8336, 0.5001, 0.0576], ["Ga", 0.9997, 0.8332, 0.0576], ["Ga", 0.9997, 0.3334, 0.0572], ["N", 0.0, 0.5, 0.0718], ["N", 0.1667, 0.8333, 0.0718], ["N", 0.0, 0.0, 0.0718], ["N", 0.1667, 0.3333, 0.0718], ["N", 0.3333, 0.6667, 0.0718], ["N", 0.3333, 0.1667, 0.0718], ["N", 0.5, 0.5, 0.0718], ["N", 0.6667, 0.8333, 0.0718], ["N", 0.5, 0.0, 0.0718], ["N", 0.6667, 0.3333, 0.0718], ["N", 0.8333, 0.6667, 0.0718], ["N", 0.8333, 0.1667, 0.0718], ["Ga", 0.0, 0.5, 0.1153], ["Ga", 0.1667, 0.8333, 0.1153], ["Ga", 0.0, 0.0, 0.1153], ["Ga", 0.1667, 0.3333, 0.1153], ["Ga", 0.3333, 0.6667, 0.1153], ["Ga", 0.3333, 0.1667, 0.1153], ["Ga", 0.5, 0.5, 0.1153], ["Ga", 0.6667, 0.8333, 0.1153], ["Ga", 0.5, 0.0, 0.1153], ["Ga", 0.6667, 0.3333, 0.1153], ["Ga", 0.8333, 0.6667, 0.1153], ["Ga", 0.8333, 0.1667, 0.1153], ["N", 0.1667, 0.6667, 0.1295], ["N", 0.3333, 1.0, 0.1295], ["N", 0.1667, 0.1667, 0.1295], ["N", 0.3333, 0.5, 0.1295], ["N", 0.5, 0.8333, 0.1295], ["N", 0.5, 0.3333, 0.1295], ["N", 0.6667, 0.6667, 0.1295], ["N", 0.8333, 1.0, 0.1295], ["N", 0.6667, 0.1667, 0.1295], ["N", 0.8333, 0.5, 0.1295], ["N", 0.0, 0.8333, 0.1295], ["N", 1.0, 0.3333, 0.1295], ["Ga", 0.1667, 0.6667, 0.1729], ["Ga", 0.3333, 1.0, 0.1729], ["Ga", 0.1667, 0.1667, 0.1729], ["Ga", 0.3333, 0.5, 0.1729], ["Ga", 0.5, 0.8333, 0.1729], ["Ga", 0.5, 0.3333, 0.1729], ["Ga", 0.6667, 0.6667, 0.1729], ["Ga", 0.8333, 1.0, 0.1729], ["Ga", 0.6667, 0.1667, 0.1729], ["Ga", 0.8333, 0.5, 0.1729], ["Ga", 0.0, 0.8333, 0.1729], ["Ga", 1.0, 0.3333, 0.1729], ["N", 0.0, 0.5, 0.1871], ["N", 0.1667, 0.8333, 0.1871], ["N", 0.0, 0.0, 0.1871], ["N", 0.1667, 0.3333, 0.1871], ["N", 0.3333, 0.6667, 0.1871], ["N", 0.3333, 0.1667, 0.1871], ["N", 0.5, 0.5, 0.1871], ["N", 0.6667, 0.8333, 0.1871], ["N", 0.5, 0.0, 0.1871], ["N", 0.6667, 0.3333, 0.1871], ["N", 0.8333, 0.6667, 0.1871], ["N", 0.8333, 0.1667, 0.1871], ["Ga", 0.0, 0.5, 0.2305], ["Ga", 0.1667, 0.8333, 0.2305], ["Ga", 0.0, 0.0, 0.2305], ["Ga", 0.1667, 0.3333, 0.2305], ["Ga", 0.3333, 0.6667, 0.2305], ["Ga", 0.3333, 0.1667, 0.2305], ["Ga", 0.5, 0.5, 0.2305], ["Ga", 0.6667, 0.8333, 0.2305], ["Ga", 0.5, 0.0, 0.2305], ["Ga", 0.6667, 0.3333, 0.2305], ["Ga", 0.8333, 0.6667, 0.2305], ["Ga", 0.8333, 0.1667, 0.2305], ["N", 0.1667, 0.6667, 0.2447], ["N", 0.3333, 1.0, 0.2447], ["N", 0.1667, 0.1667, 0.2447], ["N", 0.3333, 0.5, 0.2447], ["N", 0.5, 0.8333, 0.2447], ["N", 0.5, 0.3333, 0.2447], ["N", 0.6667, 0.6667, 0.2447], ["N", 0.8333, 1.0, 0.2447], ["N", 0.6667, 0.1667, 0.2447], ["N", 0.8333, 0.5, 0.2447], ["N", 0.0, 0.8333, 0.2447], ["N", 1.0, 0.3333, 0.2447], ["H", 0.3333, 1.0, 0.2674], ["H", 0.1667, 0.1667, 0.2674], ["H", 0.3333, 0.5, 0.2674], ["H", 0.5, 0.8333, 0.2674], ["H", 0.6667, 0.6667, 0.2674], ["H", 0.6667, 0.1667, 0.2674], ["H", 0.8333, 0.5, 0.2674], ["H", 0.0, 0.8333, 0.2674], ["H", 1.0, 0.3333, 0.2674], ["O", 0.9731, 0.3558, 0.866], ["Ti", 0.4808, 0.3287, 0.9341], ["Ti", 0.4996, 0.3069, 0.6886], ["O", 0.1864, 0.522, 0.9123], ["Ti", 0.3337, 0.5064, 0.6878], ["O", 0.2449, 0.4652, 0.8458], ["O", 0.6734, 0.3656, 0.96], ["O", 0.0436, 0.2095, 0.7165], ["O", 0.841, 0.7927, 0.8067], ["O", 0.0256, 0.6028, 0.8135], ["O", 0.9405, 0.4598, 0.7201], ["O", 0.3291, 0.7314, 0.7985], ["O", 0.6594, 0.5329, 0.8118], ["O", 0.645, 0.1469, 0.8718], ["O", 0.4567, 0.1493, 0.708], ["O", 0.8048, 0.6685, 0.7551], ["Ti", 0.0046, 0.824, 0.9376], ["O", 0.1831, 0.5012, 0.7115], ["Ti", 0.3177, 0.4849, 0.9354], ["O", 0.9534, 0.1027, 0.9091], ["Ti", 0.1608, 0.6692, 0.933], ["O", 0.0403, 0.5582, 0.6643], ["O", 0.7875, 0.0413, 0.853], ["Ti", 0.1454, 0.5018, 0.8713], ["Ti", 0.9759, 0.832, 0.6837], ["O", 0.6847, 0.9763, 0.7147], ["O", 0.5095, 0.2289, 0.9059], ["Ti", 0.1682, 0.8695, 0.7388], ["Si", 0.8538, 0.7762, 0.8723], ["O", 0.8308, 0.1313, 0.9601], ["O", 0.5805, 0.733, 0.8076], ["Si", 0.5657, 0.3769, 0.8258], ["O", 0.003, 0.6672, 0.9172], ["O", 0.8361, 0.6915, 0.661], ["Ti", 0.7321, 0.018, 0.7524], ["O", 0.657, 0.5112, 0.9176], ["Ti", 0.6872, 0.2349, 0.7829], ["O", 0.8274, 0.7854, 0.9084], ["Ti", 0.4773, 0.8306, 0.9331], ["O", 0.738, 0.3882, 0.7588], ["Ti", 0.8093, 0.5317, 0.7334], ["O", 0.9831, 0.0058, 0.6655], ["O", 0.787, 0.3774, 0.9043], ["O", 0.8279, 0.6651, 0.9588], ["Ti", 0.5053, 0.8447, 0.8103], ["O", 0.3719, 0.2004, 0.9605], ["Ti", 0.1866, 0.9835, 0.7974], ["O", 0.2585, 0.8256, 0.7082], ["Ti", 0.2303, 0.2913, 0.8339], ["O", 0.3253, 0.164, 0.6639], ["O", 0.8192, 0.924, 0.7618], ["Ti", 0.8972, 0.2194, 0.8383], ["O", 0.6635, 0.4941, 0.7077], ["O", 0.5564, 0.2553, 0.8034], ["O", 0.4994, 0.5126, 0.9604], ["O", 0.6702, 0.8269, 0.9574], ["Si", 0.6464, 0.0014, 0.8715], ["O", 0.5191, 0.8937, 0.8491], ["O", 0.141, 0.8085, 0.9605], ["O", 0.702, 0.7123, 0.8564], ["Ti", 0.6437, 0.6543, 0.9328], ["Ti", 0.0147, 0.3491, 0.7354], ["O", 0.3305, 0.6263, 0.6624], ["Si", 0.6887, 0.6863, 0.8208], ["O", 0.4406, 0.9742, 0.6606], ["O", 0.8083, 0.2741, 0.8109], ["O", 0.2944, 0.9759, 0.7664], ["O", 0.6435, 0.9469, 0.9058], ["Ti", 0.3273, 0.9948, 0.6843], ["O", 0.3327, 0.3256, 0.7079], ["Ti", 0.8213, 0.4903, 0.9361], ["O", 0.3533, 0.3674, 0.9154], ["Ti", 0.0714, 0.0626, 0.8892], ["O", 0.9236, 0.6857, 0.8602], ["O", 0.1531, 0.8665, 0.829], ["O", 0.1521, 0.6659, 0.8633], ["O", 0.1435, 0.8706, 0.6608], ["O", 0.6629, 0.8156, 0.6619], ["Si", 0.6449, 0.2831, 0.8847], ["O", 0.0405, 0.2268, 0.8209], ["O", 0.5038, 0.501, 0.6634], ["O", 0.4175, 0.3657, 0.8301], ["Si", 0.8712, 0.8171, 0.7716], ["O", 0.9569, 0.9567, 0.959], ["Ti", 0.7886, 0.9729, 0.6831], ["O", 0.0405, 0.8945, 0.7682], ["O", 0.8153, 0.8204, 0.7043], ["O", 0.5054, 0.9598, 0.9596], ["O", 0.9632, 0.9348, 0.8623], ["O", 0.9834, 0.5083, 0.9583], ["Ti", 0.8262, 0.0033, 0.9372], ["O", 0.3182, 0.8058, 0.9153], ["O", 0.2035, 0.2059, 0.8685], ["O", 0.8335, 0.2068, 0.7524], ["Ti", 0.1697, 0.1872, 0.694], ["O", 0.6045, 0.0071, 0.7827], ["O", 0.4959, 0.6633, 0.9175], ["Ti", 0.65, 0.6537, 0.6894], ["O", 0.3236, 0.6674, 0.9593], ["O", 0.8074, 0.1168, 0.662], ["Si", 0.0611, 0.7084, 0.8421], ["O", 0.1922, 0.3287, 0.6644], ["O", 0.6209, 0.3153, 0.6619], ["Ti", 0.1484, 0.6069, 0.7861], ["O", 0.6372, 0.369, 0.8565], ["O", 0.0974, 0.4331, 0.7694], ["O", 0.1494, 0.9973, 0.7097], ["O", 0.5027, 0.6302, 0.7091], ["O", 0.1949, 0.3693, 0.9614], ["O", 0.1201, 0.9612, 0.913], ["Ti", 0.1008, 0.6136, 0.7001], ["O", 0.987, 0.7062, 0.7114], ["O", 0.2142, 0.1454, 0.806], ["O", 0.1221, 0.6912, 0.7556]]}, "structure_after_r2scan": {"lattice_angstrom": [[9.567, 5.524, 0.0], [-9.567, 5.524, 0.0], [0.0, 0.0, 45.067]], "sites_fractional": [["Ga", 0.005, 0.5072, 0.6246], ["Ga", 0.1654, 0.8378, 0.6212], ["Ga", 0.9981, 0.001, 0.623], ["Ga", 0.169, 0.3338, 0.6238], ["Ga", 0.3342, 0.6658, 0.6225], ["Ga", 0.3323, 0.1671, 0.6222], ["Ga", 0.4997, 0.4993, 0.622], ["Ga", 0.6652, 0.831, 0.6208], ["Ga", 0.4968, 0.9992, 0.6215], ["Ga", 0.6632, 0.3318, 0.6224], ["Ga", 0.8332, 0.6676, 0.6209], ["Ga", 0.8313, 0.1644, 0.6228], ["N", 0.1696, 0.6712, 0.6087], ["N", 0.3322, 0.0026, 0.607], ["N", 0.1644, 0.1661, 0.6088], ["N", 0.3328, 0.4986, 0.6079], ["N", 0.4993, 0.8329, 0.6083], ["N", 0.4977, 0.333, 0.6077], ["N", 0.6651, 0.6646, 0.6074], ["N", 0.8326, 0.9989, 0.6077], ["N", 0.6659, 0.1661, 0.6086], ["N", 0.8346, 0.499, 0.6095], ["N", 0.9979, 0.8357, 0.6073], ["N", 0.0009, 0.3362, 0.6108], ["Ga", 0.1673, 0.6674, 0.5652], ["Ga", 0.3331, 0.0007, 0.5645], ["Ga", 0.1663, 0.1665, 0.5653], ["Ga", 0.3332, 0.4995, 0.565], ["Ga", 0.4996, 0.8331, 0.5649], ["Ga", 0.4994, 0.3332, 0.5648], ["Ga", 0.6662, 0.6661, 0.5645], ["Ga", 0.8338, 0.9999, 0.5648], ["Ga", 0.6666, 0.1665, 0.5652], ["Ga", 0.8338, 0.4996, 0.5655], ["Ga", 0.9999, 0.8343, 0.5646], ["Ga", 0.0006, 0.3341, 0.5661], ["N", 0.0, 0.5, 0.5507], ["N", 0.1667, 0.8333, 0.5507], ["N", 0.0, 0.0, 0.5507], ["N", 0.1667, 0.3333, 0.5507], ["N", 0.3333, 0.6667, 0.5507], ["N", 0.3333, 0.1667, 0.5507], ["N", 0.5, 0.5, 0.5507], ["N", 0.6667, 0.8333, 0.5507], ["N", 0.5, 0.0, 0.5507], ["N", 0.6667, 0.3333, 0.5507], ["N", 0.8333, 0.6667, 0.5507], ["N", 0.8333, 0.1667, 0.5507], ["Ga", 0.0, 0.5, 0.5073], ["Ga", 0.1667, 0.8333, 0.5073], ["Ga", 0.0, 0.0, 0.5073], ["Ga", 0.1667, 0.3333, 0.5073], ["Ga", 0.3333, 0.6667, 0.5073], ["Ga", 0.3333, 0.1667, 0.5073], ["Ga", 0.5, 0.5, 0.5073], ["Ga", 0.6667, 0.8333, 0.5073], ["Ga", 0.5, 0.0, 0.5073], ["Ga", 0.6667, 0.3333, 0.5073], ["Ga", 0.8333, 0.6667, 0.5073], ["Ga", 0.8333, 0.1667, 0.5073], ["N", 0.1667, 0.6667, 0.4931], ["N", 0.3333, 1.0, 0.4931], ["N", 0.1667, 0.1667, 0.4931], ["N", 0.3333, 0.5, 0.4931], ["N", 0.5, 0.8333, 0.4931], ["N", 0.5, 0.3333, 0.4931], ["N", 0.6667, 0.6667, 0.4931], ["N", 0.8333, 1.0, 0.4931], ["N", 0.6667, 0.1667, 0.4931], ["N", 0.8333, 0.5, 0.4931], ["N", 0.0, 0.8333, 0.4931], ["N", 1.0, 0.3333, 0.4931], ["Ga", 0.1667, 0.6667, 0.4497], ["Ga", 0.3333, 1.0, 0.4497], ["Ga", 0.1667, 0.1667, 0.4497], ["Ga", 0.3333, 0.5, 0.4497], ["Ga", 0.5, 0.8333, 0.4497], ["Ga", 0.5, 0.3333, 0.4497], ["Ga", 0.6667, 0.6667, 0.4497], ["Ga", 0.8333, 1.0, 0.4497], ["Ga", 0.6667, 0.1667, 0.4497], ["Ga", 0.8333, 0.5, 0.4497], ["Ga", 0.0, 0.8333, 0.4497], ["Ga", 1.0, 0.3333, 0.4497], ["N", 0.0, 0.5, 0.4355], ["N", 0.1667, 0.8333, 0.4355], ["N", 0.0, 0.0, 0.4355], ["N", 0.1667, 0.3333, 0.4355], ["N", 0.3333, 0.6667, 0.4355], ["N", 0.3333, 0.1667, 0.4355], ["N", 0.5, 0.5, 0.4355], ["N", 0.6667, 0.8333, 0.4355], ["N", 0.5, 0.0, 0.4355], ["N", 0.6667, 0.3333, 0.4355], ["N", 0.8333, 0.6667, 0.4355], ["N", 0.8333, 0.1667, 0.4355], ["Ga", 0.0, 0.5, 0.3921], ["Ga", 0.1667, 0.8333, 0.3921], ["Ga", 0.0, 0.0, 0.3921], ["Ga", 0.1667, 0.3333, 0.3921], ["Ga", 0.3333, 0.6667, 0.3921], ["Ga", 0.3333, 0.1667, 0.3921], ["Ga", 0.5, 0.5, 0.3921], ["Ga", 0.6667, 0.8333, 0.3921], ["Ga", 0.5, 0.0, 0.3921], ["Ga", 0.6667, 0.3333, 0.3921], ["Ga", 0.8333, 0.6667, 0.3921], ["Ga", 0.8333, 0.1667, 0.3921], ["N", 0.1667, 0.6667, 0.3779], ["N", 0.3333, 1.0, 0.3779], ["N", 0.1667, 0.1667, 0.3779], ["N", 0.3333, 0.5, 0.3779], ["N", 0.5, 0.8333, 0.3779], ["N", 0.5, 0.3333, 0.3779], ["N", 0.6667, 0.6667, 0.3779], ["N", 0.8333, 1.0, 0.3779], ["N", 0.6667, 0.1667, 0.3779], ["N", 0.8333, 0.5, 0.3779], ["N", 0.0, 0.8333, 0.3779], ["N", 1.0, 0.3333, 0.3779], ["H", 0.3333, 1.0, 0.3552], ["H", 0.1667, 0.1667, 0.3552], ["H", 0.3333, 0.5, 0.3552], ["H", 0.5, 0.8333, 0.3552], ["H", 0.6667, 0.6667, 0.3552], ["H", 0.6667, 0.1667, 0.3552], ["H", 0.8333, 0.5, 0.3552], ["H", 0.0, 0.8333, 0.3552], ["H", 1.0, 0.3333, 0.3552], ["Ga", 0.9994, 0.4996, 0.9995], ["Ga", 0.1676, 0.8323, 0.0013], ["Ga", 0.9965, 0.997, 1.0], ["Ga", 0.1688, 0.3353, 0.0003], ["Ga", 0.3342, 0.6663, 0.0006], ["Ga", 0.337, 0.1695, 0.9996], ["Ga", 0.5007, 0.5009, 0.0016], ["Ga", 0.6677, 0.8331, 0.9998], ["Ga", 0.5016, 0.9977, 0.9991], ["Ga", 0.6667, 0.3363, 0.0005], ["Ga", 0.8339, 0.6663, 0.0005], ["Ga", 0.833, 0.1655, 0.0006], ["N", 0.167, 0.6651, 0.0144], ["N", 0.3357, 0.0005, 0.0134], ["N", 0.1657, 0.1646, 0.013], ["N", 0.335, 0.5015, 0.0153], ["N", 0.5017, 0.8319, 0.0145], ["N", 0.5014, 0.3354, 0.0153], ["N", 0.6689, 0.6683, 0.0144], ["N", 0.8324, 0.9988, 0.0149], ["N", 0.6661, 0.1675, 0.0133], ["N", 0.8349, 0.5011, 0.0148], ["N", 0.0009, 0.8334, 0.0145], ["N", 0.9998, 0.3332, 0.0137], ["Ga", 0.1666, 0.6661, 0.0576], ["Ga", 0.3341, 0.0004, 0.0571], ["Ga", 0.1665, 0.1663, 0.057], ["Ga", 0.3337, 0.5005, 0.058], ["Ga", 0.5004, 0.8331, 0.0575], ["Ga", 0.5003, 0.3337, 0.0579], ["Ga", 0.6671, 0.6672, 0.0576], ["Ga", 0.8331, 0.9995, 0.0577], ["Ga", 0.6663, 0.1667, 0.0571], ["Ga", 0.8337, 0.5003, 0.0576], ["Ga", 0.9999, 0.8333, 0.0577], ["Ga", 0.0001, 0.3336, 0.0573], ["N", 0.0, 0.5, 0.0718], ["N", 0.1667, 0.8333, 0.0718], ["N", 0.0, 0.0, 0.0718], ["N", 0.1667, 0.3333, 0.0718], ["N", 0.3333, 0.6667, 0.0718], ["N", 0.3333, 0.1667, 0.0718], ["N", 0.5, 0.5, 0.0718], ["N", 0.6667, 0.8333, 0.0718], ["N", 0.5, 0.0, 0.0718], ["N", 0.6667, 0.3333, 0.0718], ["N", 0.8333, 0.6667, 0.0718], ["N", 0.8333, 0.1667, 0.0718], ["Ga", 0.0, 0.5, 0.1153], ["Ga", 0.1667, 0.8333, 0.1153], ["Ga", 0.0, 0.0, 0.1153], ["Ga", 0.1667, 0.3333, 0.1153], ["Ga", 0.3333, 0.6667, 0.1153], ["Ga", 0.3333, 0.1667, 0.1153], ["Ga", 0.5, 0.5, 0.1153], ["Ga", 0.6667, 0.8333, 0.1153], ["Ga", 0.5, 0.0, 0.1153], ["Ga", 0.6667, 0.3333, 0.1153], ["Ga", 0.8333, 0.6667, 0.1153], ["Ga", 0.8333, 0.1667, 0.1153], ["N", 0.1667, 0.6667, 0.1295], ["N", 0.3333, 1.0, 0.1295], ["N", 0.1667, 0.1667, 0.1295], ["N", 0.3333, 0.5, 0.1295], ["N", 0.5, 0.8333, 0.1295], ["N", 0.5, 0.3333, 0.1295], ["N", 0.6667, 0.6667, 0.1295], ["N", 0.8333, 1.0, 0.1295], ["N", 0.6667, 0.1667, 0.1295], ["N", 0.8333, 0.5, 0.1295], ["N", 0.0, 0.8333, 0.1295], ["N", 1.0, 0.3333, 0.1295], ["Ga", 0.1667, 0.6667, 0.1729], ["Ga", 0.3333, 1.0, 0.1729], ["Ga", 0.1667, 0.1667, 0.1729], ["Ga", 0.3333, 0.5, 0.1729], ["Ga", 0.5, 0.8333, 0.1729], ["Ga", 0.5, 0.3333, 0.1729], ["Ga", 0.6667, 0.6667, 0.1729], ["Ga", 0.8333, 1.0, 0.1729], ["Ga", 0.6667, 0.1667, 0.1729], ["Ga", 0.8333, 0.5, 0.1729], ["Ga", 0.0, 0.8333, 0.1729], ["Ga", 1.0, 0.3333, 0.1729], ["N", 0.0, 0.5, 0.1871], ["N", 0.1667, 0.8333, 0.1871], ["N", 0.0, 0.0, 0.1871], ["N", 0.1667, 0.3333, 0.1871], ["N", 0.3333, 0.6667, 0.1871], ["N", 0.3333, 0.1667, 0.1871], ["N", 0.5, 0.5, 0.1871], ["N", 0.6667, 0.8333, 0.1871], ["N", 0.5, 0.0, 0.1871], ["N", 0.6667, 0.3333, 0.1871], ["N", 0.8333, 0.6667, 0.1871], ["N", 0.8333, 0.1667, 0.1871], ["Ga", 0.0, 0.5, 0.2305], ["Ga", 0.1667, 0.8333, 0.2305], ["Ga", 0.0, 0.0, 0.2305], ["Ga", 0.1667, 0.3333, 0.2305], ["Ga", 0.3333, 0.6667, 0.2305], ["Ga", 0.3333, 0.1667, 0.2305], ["Ga", 0.5, 0.5, 0.2305], ["Ga", 0.6667, 0.8333, 0.2305], ["Ga", 0.5, 0.0, 0.2305], ["Ga", 0.6667, 0.3333, 0.2305], ["Ga", 0.8333, 0.6667, 0.2305], ["Ga", 0.8333, 0.1667, 0.2305], ["N", 0.1667, 0.6667, 0.2447], ["N", 0.3333, 1.0, 0.2447], ["N", 0.1667, 0.1667, 0.2447], ["N", 0.3333, 0.5, 0.2447], ["N", 0.5, 0.8333, 0.2447], ["N", 0.5, 0.3333, 0.2447], ["N", 0.6667, 0.6667, 0.2447], ["N", 0.8333, 1.0, 0.2447], ["N", 0.6667, 0.1667, 0.2447], ["N", 0.8333, 0.5, 0.2447], ["N", 0.0, 0.8333, 0.2447], ["N", 1.0, 0.3333, 0.2447], ["H", 0.3333, 1.0, 0.2674], ["H", 0.1667, 0.1667, 0.2674], ["H", 0.3333, 0.5, 0.2674], ["H", 0.5, 0.8333, 0.2674], ["H", 0.6667, 0.6667, 0.2674], ["H", 0.6667, 0.1667, 0.2674], ["H", 0.8333, 0.5, 0.2674], ["H", 0.0, 0.8333, 0.2674], ["H", 1.0, 0.3333, 0.2674], ["O", 0.9853, 0.3635, 0.8661], ["Ti", 0.4871, 0.3312, 0.9344], ["Ti", 0.5063, 0.3092, 0.689], ["O", 0.1957, 0.5271, 0.9116], ["Ti", 0.3417, 0.511, 0.6877], ["O", 0.2561, 0.479, 0.8427], ["O", 0.6777, 0.37, 0.9601], ["O", 0.057, 0.2164, 0.7172], ["O", 0.8449, 0.7893, 0.8072], ["O", 0.0349, 0.6107, 0.8133], ["O", 0.9514, 0.4652, 0.7217], ["O", 0.3392, 0.7442, 0.7993], ["O", 0.651, 0.5323, 0.8124], ["O", 0.6606, 0.1571, 0.8722], ["O", 0.4611, 0.1502, 0.708], ["O", 0.812, 0.6675, 0.7556], ["Ti", 0.0104, 0.8305, 0.9375], ["O", 0.1919, 0.5058, 0.7116], ["Ti", 0.323, 0.4872, 0.9351], ["O", 0.9517, 0.1029, 0.9093], ["Ti", 0.1665, 0.6728, 0.9325], ["O", 0.0449, 0.5591, 0.6646], ["O", 0.7969, 0.0473, 0.8527], ["Ti", 0.1578, 0.5088, 0.8704], ["Ti", 0.9823, 0.8336, 0.6842], ["O", 0.6991, 0.9845, 0.7157], ["O", 0.5211, 0.2358, 0.9058], ["Ti", 0.1763, 0.8741, 0.7393], ["Si", 0.8605, 0.7802, 0.8724], ["O", 0.8324, 0.1347, 0.9604], ["O", 0.5882, 0.7415, 0.8081], ["Si", 0.5709, 0.3783, 0.8278], ["O", 0.0087, 0.6717, 0.9174], ["O", 0.8418, 0.6938, 0.6612], ["Ti", 0.7468, 0.0255, 0.7533], ["O", 0.6622, 0.5143, 0.9173], ["Ti", 0.6912, 0.2369, 0.7843], ["O", 0.8344, 0.7878, 0.9085], ["Ti", 0.4826, 0.8334, 0.9333], ["O", 0.7368, 0.3824, 0.758], ["Ti", 0.8148, 0.53, 0.7336], ["O", 0.9882, 0.0077, 0.6656], ["O", 0.7989, 0.384, 0.9053], ["O", 0.8316, 0.6679, 0.9589], ["Ti", 0.5156, 0.855, 0.8107], ["O", 0.3761, 0.2018, 0.9604], ["Ti", 0.1952, 0.991, 0.7977], ["O", 0.2634, 0.8283, 0.7082], ["Ti", 0.2349, 0.3, 0.8338], ["O", 0.3298, 0.1651, 0.6639], ["O", 0.8281, 0.9247, 0.7624], ["Ti", 0.9066, 0.2274, 0.8381], ["O", 0.6709, 0.4964, 0.7077], ["O", 0.5623, 0.2579, 0.8051], ["O", 0.5055, 0.5141, 0.9604], ["O", 0.6725, 0.8296, 0.9575], ["Si", 0.6574, 0.0094, 0.8717], ["O", 0.5277, 0.9042, 0.8494], ["O", 0.1453, 0.8128, 0.9603], ["O", 0.7076, 0.7153, 0.857], ["Ti", 0.6498, 0.6559, 0.9327], ["Ti", 0.0289, 0.3556, 0.7365], ["O", 0.3376, 0.6309, 0.6624], ["Si", 0.6915, 0.6887, 0.8214], ["O", 0.4463, 0.9764, 0.6606], ["O", 0.8184, 0.2861, 0.8113], ["O", 0.3021, 0.9842, 0.7665], ["O", 0.65, 0.9507, 0.9057], ["Ti", 0.3327, 0.997, 0.6842], ["O", 0.3429, 0.3299, 0.7075], ["Ti", 0.8296, 0.4962, 0.9369], ["O", 0.362, 0.3715, 0.9153], ["Ti", 0.0714, 0.0683, 0.8893], ["O", 0.932, 0.6916, 0.8601], ["O", 0.1616, 0.8743, 0.8294], ["O", 0.1597, 0.6716, 0.8634], ["O", 0.1477, 0.8718, 0.6608], ["O", 0.6702, 0.8193, 0.6621], ["Si", 0.6586, 0.2921, 0.8853], ["O", 0.0455, 0.2326, 0.8192], ["O", 0.5102, 0.5043, 0.6634], ["O", 0.4198, 0.3542, 0.8354], ["Si", 0.8777, 0.8158, 0.7723], ["O", 0.9587, 0.9586, 0.9592], ["Ti", 0.7968, 0.9765, 0.6831], ["O", 0.0473, 0.8944, 0.769], ["O", 0.8219, 0.8228, 0.7045], ["O", 0.5094, 0.9622, 0.9596], ["O", 0.9677, 0.9393, 0.8621], ["O", 0.9882, 0.5118, 0.9586], ["Ti", 0.827, 0.0053, 0.9381], ["O", 0.324, 0.8092, 0.9153], ["O", 0.1914, 0.2232, 0.8696], ["O", 0.8513, 0.2131, 0.7537], ["Ti", 0.1784, 0.1917, 0.694], ["O", 0.6167, 0.0166, 0.7831], ["O", 0.5013, 0.666, 0.9177], ["Ti", 0.6573, 0.6564, 0.6896], ["O", 0.3298, 0.6698, 0.9591], ["O", 0.8142, 0.1201, 0.6622], ["Si", 0.0697, 0.715, 0.842], ["O", 0.1992, 0.3322, 0.6645], ["O", 0.6256, 0.3167, 0.6619], ["Ti", 0.1607, 0.6145, 0.7865], ["O", 0.6564, 0.3814, 0.8571], ["O", 0.1157, 0.4425, 0.7701], ["O", 0.1545, 0.9991, 0.7098], ["O", 0.5089, 0.6324, 0.7091], ["O", 0.1994, 0.3713, 0.961], ["O", 0.1248, 0.9692, 0.9132], ["Ti", 0.1089, 0.6171, 0.7003], ["O", 0.9931, 0.7086, 0.7119], ["O", 0.221, 0.1527, 0.8059], ["O", 0.1359, 0.6973, 0.7556]]}, "definitions": "The barrier for holes is the channel's valence edge less the insulator's, and that for electrons is the insulator's conduction edge less the channel's. By our own rule, the glass's valence edge passes over one filled level for every 20 anions, which in oxides usually puts it 0.2 to 0.7 eV under the highest, and with nitrogen can put it further. Its conduction edge passes over up to as many empty levels that are spread over fewer than ten atoms.", "notes_on_the_results": {"known_limit": "Against 12 measured cases on GaN and SiC, ten of this method's conduction edges were within about 0.8 eV, as often high as low. MgO's was about 3 eV too low, and that of an oxide of Al and Ti 1.5 eV too high. So a change in the barrier for electrons between insulators was no better than predicting none. "}, "run_times": ["r²SCAN and HSE06 on the channel's crystal (4 atoms): 11 s on 16 vCPUs (Intel Xeon).", "melt, quench and vibrations of the glass with PET-MAD, 6 runs (105 atoms): 2,420 to 3,205 s each on 4 vCPUs (AMD EPYC).", "r²SCAN relaxation of the glass in the DFT code, 6 runs (105 atoms): 201 to 1,240 s each on 16 vCPUs (AMD EPYC, Intel Xeon).", "levels of the glass in the DFT code, once with HSE06 and twice with dielectric-dependent PBE0, 6 runs (105 atoms): 332 to 901 s each on 16 vCPUs (AMD EPYC, Intel Xeon).", "melt and quench of the insulator on the channel with PET-MAD, 10 runs (282 atoms): 708 to 1,618 s each on 16 vCPUs (AMD EPYC, Intel Xeon).", "r²SCAN relaxation of the stack in the DFT code, 10 runs (372 atoms): 332 to 1,210 s each on 16 vCPUs (AMD EPYC, Intel Xeon)."]}